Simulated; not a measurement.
{"formula": "SrIr3Cu2", "space_group": "P6/mmm", "property": "magnetic ordering temperature, exchange couplings and magnons", "method": {"name": "r²SCAN linear response, with a classical Monte Carlo", "program": "The DFT code and UppASD 6.0.2"}, "notes": ["The spins are turned slightly, with all the electrons free to relax, and the energy is mapped on E = −Σ J e·e over pairs of unit vectors, so a positive J favours parallel spins.", "The Curie–Weiss temperature is much rougher than an ordering temperature, and can have the wrong sign where couplings compete.", "A coupling's neighbours are the number of such pairs that an atom of its first site has, on average.", "The values leave out spin–orbit coupling.", "The remaining notes are on the crystal's structure and ground state.", "The magnetic orders were compared without spin–orbit coupling, which is strong on Ir, and can change which is lowest."], "caution": "Some of these results are doubtful; see the notes after them.", "values": {"neel_temperature_K": 258, "mean_field_temperature_K": 338, "curie_weiss_temperature_K": 243, "model_keeps_the_order": true, "magnon_bandwidth_meV": 573, "fastest_magnon_speed_km_per_s": 59, "mean_spins_with_what_they_induce_μB": {"Ir": 0.43}, "chief_couplings": [{"pair": "Ir–Ir", "distance_Å": 2.65, "neighbours": 4, "spins": "parallel", "J_meV": 15.4}, {"pair": "Ir–Ir", "distance_Å": 4.12, "neighbours": 2, "spins": "opposed", "J_meV": 0.9}, {"pair": "Ir–Ir", "distance_Å": 4.59, "neighbours": 4, "spins": "parallel", "J_meV": -0.7}, {"pair": "Ir–Ir", "distance_Å": 4.9, "neighbours": 8, "spins": "opposed", "J_meV": -0.5}, {"pair": "Ir–Ir", "distance_Å": 5.31, "neighbours": 4, "spins": "parallel", "J_meV": 2.8}, {"pair": "Ir–Ir", "distance_Å": 5.31, "neighbours": 2, "spins": "parallel", "J_meV": 0.5}, {"pair": "Ir–Ir", "distance_Å": 6.17, "neighbours": 8, "spins": "opposed", "J_meV": -0.8}, {"pair": "Ir–Ir", "distance_Å": 7.96, "neighbours": 4, "spins": "parallel", "J_meV": 1.1}]}, "structure": {"cell": {"a": 5.305, "c": 4.124}, "sites": [["Sr", "1a", 0, 0, 0], ["Ir", "3g", 0.5, 0, 0.5], ["Cu", "2c", "1/3", "2/3", 0]], "relaxed_in": "r²SCAN", "starting_structure": "a calculated one from the Alexandria database"}, "ground_state": {"method": "r²SCAN", "program": "dft", "energy_above_hull_meV_per_atom": 64, "magnetic_order": "antiferromagnetic"}, "notes_on_the_results": {"notes": ["In this calculation it is a metal.", "All of one atom's couplings add up to: Ir +87.3 meV. In such a sum each counts as positive where it favours this order. The model fades them out between 12 and 24 Å, and each sum is of the faded ones, though the chief couplings are given whole. In the model, parallel spins lie 12 meV per spin above this order, with the structure held.", "In the model this order is stable against every small turn, so no spiral, canting or other order lies lower.", "Moments this small change their size as they turn, which the model leaves out, so the temperatures may be wrong by a factor of two or more.", "The magnons are from linear spin-wave theory without anisotropy. The higher magnons would be broadened by the electrons' spin flips. The model holds these small moments at a fixed size, so its magnons may be far off.", "The response is on a k-mesh of 600 points, with a smearing of 0.1 eV.", "A metal's distant couplings converge slowly. In our test on 142 metals of up to 16 atoms, by the force theorem, a k-mesh 1.5 times as fine, with the couplings faded out by 36 Å, changed the mean-field temperature by a median 1%. It changed those stiffnesses and magnon speeds that we would give as values by a median 3%, and one in ten by over 14%, and it reversed the order's stability against small turns in 9 of the metals.", "The remaining notes are on the crystal's structure and ground state.", "DFT often gives a metal weak moments that the real one lacks, so this one's may not be real.", "Spin–orbit coupling takes the ground state's largest spin moment from 0.47 to 0.28 μB."]}, "run_times": {"this_property": ["r²SCAN single point (12 atoms, 100 k-points, spin-polarised, light settings): 13 s on 4 vCPUs (AMD EPYC).", "r²SCAN single point with exchange couplings (12 atoms, 600 k-points, spin-polarised): 7.0 min on 16 vCPUs (Intel Xeon).", "UppASD, classical Heisenberg Monte Carlo temperature scan with the model's ground state and spin waves (6 spins and 5,190 couplings per cell, supercells of some thousands of spins): 5.0 min on 4 vCPUs (AMD EPYC).", "Together these used 2.2 vCPU-hours."]}}